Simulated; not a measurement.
{"material": "amorphous Zn₆₀Ga₁₅Sn₁₄In₁₁ oxide", "nominal_atomic_percent": {"Ga": 6.61, "In": 4.85, "O": 55.95, "Sn": 6.17, "Zn": 26.43}, "how_its_cells_were_made": "The learned potential PET-MAD-S 1.6 cooled 6 melts of about 101 atoms (starting temperature 2400 to 2800 K) at 53 to 61 K/ps, with its pressure corrected to DFT's, to 45% of their starting temperature, and then to 300 K in a few ps. VASP, in r²SCAN+rVV10 without spin, then relaxed each glass's atoms and volume at 0 K. Springs kept the hot anions from pairing. So fast a quench leaves more disorder than a real glass has, and the composition may really crystallise or unmix.", "cell": "Number 4 of 6. One cell's values scatter about the glass's.", "atoms_in_the_cell": {"Ga": 7, "In": 5, "O": 56, "Sn": 6, "Zn": 26}, "structure": {"method": "A learned potential's quench, last relaxed in r²SCAN+rVV10 by our DFT code.", "cubic_cell_side_angstrom": 10.752, "positions_angstrom": {"Ga": [[3.67, 2.28, 10.63], [5.85, 5.83, 6.74], [6.75, 9.03, 2.35], [4.23, 8.22, 0.54], [7.15, 1.37, 3.49], [1.89, 0.02, 4.82], [2.24, 8.07, 8.62]], "In": [[10.3, 2.32, 3.65], [10.12, 8.08, 2.02], [10.7, 7.7, 5.83], [2.64, 8.23, 3.2], [4.83, 1.16, 5.97]], "O": [[1.53, 1.91, 4.16], [7.03, 5.24, 7.99], [5.59, 10.0, 6.23], [8.63, 0.14, 6.12], [7.61, 4.3, 0.02], [6.61, 10.21, 8.76], [3.4, 9.56, 1.59], [6.22, 5.45, 4.96], [6.0, 8.61, 0.7], [3.7, 7.03, 4.71], [9.74, 5.51, 8.52], [8.92, 0.78, 3.32], [0.24, 9.66, 0.84], [3.16, 1.74, 1.71], [1.15, 7.1, 2.34], [3.0, 9.65, 8.04], [3.07, 4.03, 5.06], [4.19, 4.33, 0.05], [9.5, 6.39, 0.91], [8.93, 0.08, 10.22], [6.71, 7.57, 6.66], [3.73, 7.53, 9.66], [0.84, 5.95, 4.95], [0.48, 9.82, 5.62], [8.4, 9.23, 1.62], [6.7, 5.72, 1.88], [4.4, 1.75, 4.07], [1.32, 4.37, 7.08], [9.32, 8.58, 7.32], [7.14, 2.98, 2.57], [2.49, 1.1, 6.36], [4.13, 5.61, 7.37], [9.06, 6.21, 5.98], [4.73, 4.17, 2.76], [2.76, 0.48, 10.36], [6.27, 7.97, 3.75], [4.62, 1.23, 8.04], [3.5, 9.84, 4.41], [10.38, 3.29, 10.0], [6.21, 10.73, 2.83], [1.85, 4.19, 2.12], [6.75, 2.11, 5.2], [5.53, 2.08, 0.02], [7.91, 7.63, 9.62], [0.21, 1.54, 1.6], [1.25, 10.09, 3.16], [1.76, 7.3, 7.0], [0.41, 0.53, 8.54], [9.39, 8.18, 4.09], [2.6, 2.73, 9.15], [3.87, 6.92, 1.84], [10.03, 4.1, 2.65], [0.61, 8.07, 9.4], [8.03, 2.28, 8.33], [9.96, 2.92, 5.66], [1.77, 5.5, 10.08]], "Sn": [[8.34, 6.84, 7.85], [2.47, 0.83, 8.39], [3.1, 3.08, 3.28], [5.94, 3.85, 1.06], [1.74, 0.15, 1.35], [2.6, 5.77, 5.99]], "Zn": [[10.69, 6.36, 10.07], [9.43, 0.22, 1.36], [8.39, 4.1, 9.03], [4.31, 0.18, 2.84], [4.93, 8.57, 5.17], [7.7, 7.06, 4.8], [1.67, 2.84, 5.99], [9.64, 1.65, 9.38], [6.39, 1.43, 9.09], [9.43, 10.06, 4.52], [0.62, 5.43, 3.14], [0.38, 3.4, 0.98], [1.11, 4.01, 8.97], [7.5, 9.41, 10.28], [10.25, 4.74, 6.34], [6.12, 3.73, 4.21], [5.21, 6.23, 3.22], [3.68, 5.48, 9.26], [4.88, 9.83, 8.14], [8.54, 4.77, 1.75], [10.2, 10.42, 7.16], [8.35, 2.07, 6.42], [10.43, 9.64, 9.72], [7.47, 6.55, 0.3], [7.4, 9.63, 6.99], [2.75, 5.56, 1.03]]}}, "density": {"method": "The volume that VASP's r²SCAN+rVV10 gave after the learned potential's quench.", "known_error": "It was 4% from the measured density (root mean square) in 45 oxide glasses and dense films.", "g_per_cm3": 5.84}, "thermal_conductivity": {"method": "Calculated by the harmonic theory of Allen and Feldman, in r²SCAN+rVV10 without spin, by our plane-wave PAW DFT code. That relaxed the cell's atoms again at its volume, to 0.003 eV/Å, and found its force constants by perturbation theory, at 500 eV and Γ. They were interpolated to 4×4×4 wavevectors, with the long-ranged forces of the Born charges. A mode's diffusivity sums its couplings to the others by the heat flux, and we gave that sum's delta function a Gaussian's standard deviation of 0.96 meV, which is four spacings of the lower half of the modes. The modes have Bose–Einstein statistics, and the structure is frozen at every temperature. Anharmonicity, the long free paths of sound waves, any electrons' heat and a film's interfaces are left out.", "known_error": "It usually reads low, and it failed its check on films. For about 55 bulk oxide glasses at room temperature, it gave a median 0.8 of the measured value, and 0.65 to 1.1 for eight in ten. About a quarter of those were measured as diffusivities, which we multiplied by our own heat capacities. For 19 oxide and nitride films the median was 0.8 too, but that range was 0.5 to 1.6, and it predicted the changes between one laboratory's films no better than assuming none. In–Zn and In–Ga–Zn oxides read 0.45 to 0.75, and no oxide of Hf or Zr could be checked. Other temperatures are nearly unchecked, and the cold values can be much lower still, as Si₃N₄'s was at 100 K.", "cautions": ["Some of these results are doubtful; see the notes after them."], "at_300_k_w_per_m_k": 0.836, "along_x_y_and_z_at_300_k_w_per_m_k": [0.85, 0.826, 0.831], "by_temperature_w_per_m_k": {"100 K": 0.482, "150 K": 0.63, "200 K": 0.727, "250 K": 0.791, "300 K": 0.836, "400 K": 0.889, "500 K": 0.917, "600 K": 0.934}, "notes_on_the_results": {"cautions": ["In this cell, the Bragg reflections are near or over our limit for a glass, so there may be some crystalline order."]}}, "dielectric_response": {"method": "Perturbation theory in r²SCAN+rVV10 by our DFT code, on a shifted 2×2×2 mesh, with the ions' part from the harmonic modes at Γ. One soft mode can dominate that part in a cell.", "known_error": "These weren't themselves checked against measurements. In 356 oxide cells both constants were a median 2% above those of a method in VASP, whose static constant erred by about 25% against measured oxides. That one was 1.6 to 1.8 times too high for five of nine films with much La or Zr, and only 0.4 to 0.6 of the four highest measured constants, those of Nb₂O₅, SrTa₂O₆, LaLuO₃ and a bismuth borate.", "electronic_dielectric_constant": 4.1, "static_dielectric_constant": 12.9, "mean_born_charges_e": {"Ga": 2.9, "In": 3.13, "O": -2.05, "Sn": 3.98, "Zn": 2.12}}, "run_times": ["r²SCAN+rVV10 relaxation, perturbation theory with a field and Allen–Feldman sums in our DFT code (100 atoms): 559 s on 16 vCPUs (AMD EPYC)."]}